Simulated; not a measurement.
{"formula": "ScF3", "space_group": "Pm-3m", "property": "the elastic constants, and the bulk, shear and Young's moduli, in a hybrid", "method": {"name": "small strains in a hybrid, starting from the crystal as relaxed in r²SCAN0", "program": "dft", "run_in": "r²SCAN0", "as_run": ["The DFT code strained the relaxed crystal in r²SCAN0. Its stresses are corrected for a coarse k-mesh by runs of r²SCAN."], "in_general": "The crystal is strained slightly along each independent direction, in the hybrid that relaxed it and its own magnetic order. Each cell's atoms are relaxed on a coarse k-mesh, and r²SCAN's change of stress on a fine one corrects for that, except in a magnetic or correlated insulator, or where a strain nearly closes r²SCAN's gap. The moduli are Hill's means at 0 K. The DFT code relaxes the crystal and each strained cell's atoms, and gives the stresses. Our own scripts combine them and fit the constants."}, "notes": ["The DFT code strained the relaxed crystal in r²SCAN0. Its stresses are corrected for a coarse k-mesh by runs of r²SCAN."], "caution": "Some of these results are doubtful; see the notes after them.", "values": {"bulk_modulus_in_GPa": 103, "shear_modulus_in_GPa": 45, "Young's_modulus_in_GPa": 119}, "structure": {"cell": {"a": 4.016}, "sites": [["Sc", "1a", 0, 0, 0], ["F", "3d", 0.5, 0, 0]], "relaxed_in": "r²SCAN0", "starting_structure": "a measured one from the Crystallography Open Database"}, "notes_on_the_results": {"notes": ["Elastic constants in GPa (atoms relaxed under strains of about 1%): C₁₁ = 269, C₁₂ = 19.5, C₄₄ = 19.4.", "A polycrystal, by Hill's mean: bulk modulus 103 GPa, shear modulus 45.4 GPa, Young's modulus 119 GPa, Poisson's ratio 0.31. The crystal is so anisotropic that the mean is only a rough guide, since Reuss's and Voigt's bounds put the shear modulus between 29.3 and 61.5 GPa.", "Held at the hybrid's lattice and not its own, and with its atoms relaxed, r²SCAN gives a bulk modulus of 103 GPa and a shear modulus of 44.3 GPa."]}, "run_times": {"this_calculation": ["r²SCAN relaxation in a fixed cell for the elastic constants, 3 runs (4 atoms, 7×7×7 k-mesh, 1 step): 3 to 4 s each on 4 vCPUs, summing to 11 s.", "r²SCAN0 relaxation in a fixed cell for the elastic constants, 2 runs (4 atoms, 54 k-points, 1 step): 8 to 9 s each on 16 vCPUs (Intel Xeon).", "r²SCAN single point for the elastic constants, 4 runs (4 atoms): from 1 s (54 k-points) to 3 s (7×7×7 k-mesh) on 4 vCPUs, summing to 7 s.", "Together these used 5.7 vCPU-minutes."]}}